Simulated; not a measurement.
{"step": "Al(acac)Cl2* → AlCl2* + acac*", "abbreviations": {"acac": "acetylacetonate, C5H7O2"}, "face": "NiAl(110)", "about": "Part of a network of reactions for the thermal atomic layer deposition of NiAl on itself. The slab was cut from the crystal at rev-vdW-DF2's lattice (a = 2.881 Å), and is 6.2 Å thick, with its lowest 50% of atoms held and Al and Ni outermost. In rev-vdW-DF2 it had the lowest surface energy of 8 endings of 5 low-index faces that aren't polar, each in its smallest cell, at chemical potentials midway between those of the film's equilibria with its two neighbouring solids. In rev-vdW-DF2's tests of this slab with Cl, CO and an adatom, a finer k-mesh than the energies' moved an energy of adsorption by up to 0.02 eV (1.2%), a wider cell (where the site was the same) by 0.01 eV (1.1%), and more held layers by 0.04 eV (2.9%), where the percentages are of those energies' mean size.", "method": "Plane-wave PAW DFT in our DFT code. rev-vdW-DF2 made the structures and vibrations, from starts that learned potentials proposed, and r²SCAN+rVV10, optB88-vdW and RPBE are single points on those structures. optB88-vdW is close kin to rev-vdW-DF2, so their agreement shows little, and RPBE has no dispersion, so it binds large fragments too weakly. A star marks what is adsorbed. Each fragment is alone in its cell on a clean face, where a film that grows is crowded and rough. Energies are electronic, with no zero-point energy unless they say so. The slab is Al56Ni56, with its lowest 56 atoms held, in a cell of 1.64 nm² by 25 Å, with a dipole correction. Its k-mesh is 2×2 shifted for structures and 3×3 for energies, which are extrapolated from a Gaussian smearing of 0.2 eV. Each energy had a search for lower electronic states. rev-vdW-DF2's also tested for a magnet, and the other methods have spin only where it found one. Wavenumbers are with the slab held still, so by the reduced mass the stretch of a bond to one of its atoms is too low, by up to about half where that atom is much the lighter. Reactants and products are each at their lowest found, and apart, from runs that aren't among those timed here. Free molecules and solids were relaxed in rev-vdW-DF2 too, in cells and meshes of their own, and each method has one cutoff for them and the slab. Atoms count as bonded within 1.22 times the sum of their covalent radii plus 0.1 Å, and hollows of different stacking aren't told apart.", "search": "The learned potential PET-MAD began 32 scans, and refined the lowest, which it also tried at 24 other places. Another learned potential climbed from 32 copies of the lowest tops. DFT tried 3 of the lowest paths, and a lower one may exist. Moves between sites and conformers are taken to be faster than the step. One calculator jumped between all these structures, which is the likely cause of any warning on its trajectory's energy.", "known_errors": ["Against 15 barriers of small molecules on Ru, Rh, Ir and NiAl, derived from measurements (three are those of functionals that match molecular beams, one of them RPBE), the mean absolute error was 0.41 eV (46% of the mean size) in rev-vdW-DF2, 0.50 (55%) in r²SCAN+rVV10, 0.35 (39%) in optB88-vdW and 0.16 (18%) in RPBE. On average rev-vdW-DF2 put the 7 from the gas 0.56 eV (77%) too low, the 5 splittings on the surface 0.29 eV (31%) too low and the 3 recombinations 0.28 eV (22%) too high. In rev-vdW-DF2, 29 differences between them of over 0.2 eV (0.87 on average) were 58% off, and 86% had the right sign. So rev-vdW-DF2 missed our pass mark (0.2 eV and 25%, with differences under 50% off and 85% right in sign). RPBE met it. Trends between faces are barely tested. No measured case had a halogen, a precursor or a large ligand, or was on Mo or a silicide.", "In all 26 whole reactions that were checked against tabulated enthalpies (of metal halides, carbonyls and RuO₄), all four methods put the way from the gaseous precursor to the film too far uphill, by a mean 1.6 to 1.9 eV a molecule (47% to 57% of the mean size). Their spread doesn't show this error, and how it's shared among the steps is unknown.", "A random 162 steps were searched again on PET-MAD alone, about three times as hard and from another seed. In rev-vdW-DF2 its top was over 0.1 eV lower (about 14% of a typical barrier) in 24, and that much higher in 11. Only 10 of the lower ones were converged saddles that lead to the products, and those were at most 0.5 eV lower.", "As a test of the program alone, VASP made r²SCAN+rVV10 single points on the same structures for 1099 steps of smaller fragments without spin. Its barriers differed from our DFT code's by a mean 0.004 eV (0.6% of their mean size), and by at most 0.03."], "outcome": "The top is a saddle that was converged on DFT's forces, with a negative curvature along its mode. DFT relaxations from its two sides gave the structures before and after it. Those could stop at 0.05 eV/Å, so either may be a shelf and no true minimum.", "top_above_the_reactants_eV": {"rev-vdW-DF2": 0.75, "r²SCAN+rVV10": 0.77, "optB88-vdW": 0.72, "RPBE": 0.91, "range": "0.19 eV, 24% of their mean size (0.05 eV without RPBE)"}, "top_above_the_free_molecule_eV": {"rev-vdW-DF2": -0.3, "r²SCAN+rVV10": -0.37, "optB88-vdW": -0.4, "RPBE": 1.32, "range": "1.72 eV, 288% of their mean size (0.10 eV without RPBE)", "signs": "differ, but only by RPBE's"}, "reaction_energy_eV": {"rev-vdW-DF2": 0.56, "r²SCAN+rVV10": 0.57, "optB88-vdW": 0.55, "RPBE": 0.41, "range": "0.16 eV, 31% of their mean size (0.02 eV without RPBE)", "signs": "agree"}, "rates": {"about": "By transition-state theory, at kT/h over the highest in free energy of the top and the two sides, with no tunnelling, diffusion or count of equivalent paths. Where two fragments meet, a constant is per site, and is to be multiplied by both coverages. The adsorbate's atoms vibrate harmonically on a rigid slab, with imaginary modes and those under 50 cm⁻¹ raised to that, which understates the entropy of what is loosely bound.", "°C": [200, 300, 400], "forward": {"rev-vdW-DF2_zero_point_change_to_the_top_eV": -0.04, "rev-vdW-DF2_prefactor_over_the_top_at_300_°C_per_s": "1.9e+13", "log10_rate_constant_per_s": {"rev-vdW-DF2": [5.6, 7.0, 8.0], "r²SCAN+rVV10": [5.4, 6.8, 7.8], "optB88-vdW": [5.9, 7.3, 8.2], "RPBE": [4.0, 5.6, 6.8], "range": [1.9, 1.7, 1.4], "range_without_RPBE": [0.5, 0.5, 0.4]}}, "backward": {"rev-vdW-DF2_zero_point_change_to_the_top_eV": -0.01, "rev-vdW-DF2_prefactor_over_the_top_at_300_°C_per_s": "1.3e+12", "log10_rate_constant_per_s": {"rev-vdW-DF2": [10.3, 10.6, 10.8], "r²SCAN+rVV10": [10.1, 10.5, 10.7], "optB88-vdW": [10.4, 10.7, 10.9], "RPBE": [7.0, 7.9, 8.5], "range": [3.4, 2.8, 2.4], "range_without_RPBE": [0.3, 0.2, 0.2]}}, "from_the_gas": {"about": "Of an ideal gas that is trapped at every collision, and then either leaves or takes this step, on 15 sites a nm².", "collisions_per_site_and_s_at_10_Pa": [5800.0, 5200.0, 4800.0], "log10_chance_per_collision": {"rev-vdW-DF2": [-1.6, -2.1, -2.3], "r²SCAN+rVV10": [-0.9, -1.4, -1.8], "optB88-vdW": [-0.6, -1.1, -1.5], "RPBE": [-18.9, -16.3, -14.5], "range": [18.3, 15.2, 13.0], "range_without_RPBE": [1.0, 1.0, 0.8]}}}, "in_rev-vdW-DF2": {"apart": {"Al(acac)Cl2*": "Al to 2 Al and 1 Ni; O to 1 Al; Cl to 1 Al (×2)", "AlCl2*": "Al to 2 Al and 2 Ni; Cl to 1 Al", "acac*": "O to 1 Al (×2)"}, "along_the_path": {"before": {"eV_against_the_top_on_the_structures_mesh": -0.75, "parting_Al1–O15_Å": 1.83, "bonded": "Al to 2 Al and 1 Ni; O to 1 Al; Cl to 1 Al (×2)"}, "top": {"eV_against_the_top_on_the_structures_mesh": 0.0, "parting_Al1–O15_Å": 2.5, "bonded": "Al to 2 Al and 2 Ni; O to 1 Al (×2); Cl to 1 Al"}, "after": {"eV_against_the_top_on_the_structures_mesh": -0.29, "parting_Al1–O15_Å": 3.67, "bonded": "Al to 2 Al and 2 Ni; O to 1 Al (×2)"}}, "at_the_top": {"bonds_to_the_slab_Å": {"Al1–Ni(s)": [2.33, 2.81], "Al1–Al(s)": [2.81, 3.02], "O7–Al(s)": [1.83], "O15–Al(s)": [1.92], "Cl17–Al(s)": [2.71]}, "own_bonds_Å": {"C2–C6": 1.49, "C6–O7": 1.28, "C6–C8": 1.41, "C8–C10": 1.39, "C10–C11": 1.49, "C10–O15": 1.31, "Al1–Cl16": 2.14, "Al1–Cl17": 2.22}, "bader_charge_e": -0.67, "bader_charges_e": {"Al1": 1.96, "C2": 0.01, "C6": 0.77, "O7": -1.35, "C8": -0.02, "C10": 0.68, "C11": 0.01, "O15": -1.35, "Cl16": -0.81, "Cl17": -0.83}, "work_function_eV": {"clean": 4.87, "with_it": 4.36}, "d_band_centre_of_the_bonded_atoms_when_clean_eV": -1.54, "largest_move_of_a_slab_atom_Å": 0.22, "wavenumbers_cm-1": "141i 42 43 53 61 74 78 99 105 111 119 132 149 158 181 199 222 295 357 399 439 478 499 520 615 623 798 926 938 996 1003 1011 1017 1176 1253 1321 1340 1346 1405 1408 1415 1426 1485 1533 2913 2928 2975 2985 3050 3055 3112", "structure_Å": "Al1 0.00 0.00 1.90; C2 1.34 4.29 3.70; H3 1.78 4.37 4.71; H4 1.65 5.16 3.09; H5 0.24 4.33 3.77; C6 1.74 3.04 3.01; O7 1.28 2.85 1.82; C8 2.62 2.11 3.60; H9 3.04 2.38 4.57; C10 3.02 0.89 3.05; C11 4.08 0.06 3.68; H12 4.51 0.52 4.57; H13 4.88 -0.12 2.93; H14 3.67 -0.93 3.92; O15 2.46 0.41 1.96; Cl16 -0.86 1.06 3.54; Cl17 0.59 -1.99 2.69; Al(s) -1.72 1.57 -0.02; Al(s) 0.73 -1.93 -0.01; Ni(s) 0.52 0.57 -0.29; Ni(s) -1.64 -0.96 -0.17; Al(s) 0.68 3.20 0.12; Al(s) 3.01 -0.12 0.20"}}, "notes": ["Whatever has over nine atoms other than H is in a wider cell than the rest. Each energy is taken against its own cell's clean slab.", "In RPBE the reactant lies above the free molecule at this structure, so that method's rates here mean little.", "No barrier was sought between the gas and its adsorbed state."], "run_times": ["a search for a fragment's poses with the learned potential PET-MAD (129 atoms): 1,115 s on 16 vCPUs (AMD EPYC).", "a search for a step's saddles with the learned potential PET-MAD (129 atoms): 3,324 s on 16 vCPUs (AMD EPYC).", "rev-vdW-DF2 search for a saddle and its ends in our DFT code, with the learned potential PET-MAD choosing the steps, 2 runs (129 atoms): 1,120 to 1,847 s each on 16 vCPUs (AMD EPYC).", "rev-vdW-DF2 relaxation of a slab in our DFT code (112 atoms): 39 s on 16 vCPUs (AMD EPYC).", "rev-vdW-DF2 single point on a slab in our DFT code, with a search for lower electronic states, 3 runs (112 to 129 atoms): 30 to 341 s each on 16 vCPUs (AMD EPYC).", "r²SCAN+rVV10 single point on a slab in our DFT code, with a search for lower electronic states, 2 runs (112 to 129 atoms): 181 to 348 s each on 16 vCPUs (AMD EPYC).", "optB88-vdW single point on a slab in our DFT code, with a search for lower electronic states, 2 runs (112 to 129 atoms): 49 to 147 s each on 16 vCPUs (AMD EPYC).", "RPBE single point on a slab in our DFT code, with a search for lower electronic states, 2 runs (112 to 129 atoms): 39 to 81 s each on 16 vCPUs (AMD EPYC).", "searches for saddles and their ends with a learned potential, and not DFT (129 atoms): 30 s on one shared H100.", "rev-vdW-DF2 force constants of an adsorbate by finite differences in our DFT code, 3 runs (129 atoms): 840 to 1,289 s each on 16 vCPUs (AMD EPYC)."]}